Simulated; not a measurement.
{"formula": "FeTaMoO6", "space_group": "P4_2nm", "property": "phonon spectrum", "method": {"name": "harmonic phonons by finite displacements in r²SCAN+U", "program": "The DFT code for the forces and phonopy 4.13 for the interpolation, with our own scripts for the force constants and sums", "known_error": "In our tests of r²SCAN on magnetic insulators, mostly with a U, the highest optical frequency at Γ, without any longitudinal shift, was typically 1% from the measured one and at worst 35% (17 crystals), and the entropy, which lacks the spins' part, up to 22% too low (4)."}, "notes": ["The force constants are from frozen waves at 6 distinct wavevectors, on a superlattice that is at least 9 Å across.", "The LO–TO splitting is from Born charges and ε∞ found by perturbation theory with PBEsol+U, on the crystal as relaxed in PBEsol+U, with a U of 3.5 eV on Fe and 4.38 eV on Mo, so the longitudinal modes and the highest frequency are less sure than the rest.", "On a superlattice under 10 Å across the displacements may be off by 5% or more, since it has few of the long waves on which they rest.", "The sums over the modes are given whether or not the crystal survives to each temperature, and leave out anharmonicity, thermal expansion and the spins' part.", "An instability between the calculated wavevectors could be missed, as could a weak one to a uniform strain.", "The Debye temperature is that of a Debye spectrum with the same mean frequency, and can lie far from the usual one, which rests on the sound waves.", "The dispersion's lines are in the reciprocal axes of the conventional cell, and run from Γ up to the wave that doubles the primitive cell. A point with * is interpolated, which is least sure for the lowest branches, and can make a real mode imaginary. At ζ = 0 the longitudinal modes have their shift for that direction. On a superlattice under 10 Å across, a low mode with * can be off by half or more, as one was in our test of HfVGe.", "The values leave out spin–orbit coupling.", "The remaining notes are on the crystal's structure and ground state.", "The gap in r²SCAN+U may be too narrow, but a U on Mo or W can also open a gap in a crystal that is really a metal.", "r²SCAN+U can choose the wrong magnetic order, or give one to a crystal that really has none."], "values": {"has_imaginary_modes": false, "highest_frequency_cm-1": 862, "optical_frequencies_at_gamma_cm-1": [50, 50, 118, 136, 137, 137, 162, 162, 195, 195, 195, 197, 204, 222, 222, 237, 245, 251, 269, 269, 290, 290, 299, 299, 306, 312, 390, 390, 402, 410, 412, 412, 424, 432, 445, 445, 481, 504, 504, 516, 561, 561, 593, 593, 596, 617, 644, 666, 694, 840, 862], "frequencies_at_zone_boundary_cm-1": {"A": [26, 26, 70, 70, 122, 123, 123, 128, 171, 171, 181, 183, 187, 187, 225, 225, 241, 241, 246, 246, 266, 276, 302, 304, 318, 320, 329, 349, 349, 364, 364, 368, 399, 407, 415, 415, 429, 429, 456, 456, 470, 481, 481, 484, 555, 555, 599, 599, 649, 666, 795, 796, 806, 815], "M": [32, 32, 65, 65, 95, 95, 124, 124, 156, 156, 203, 203, 214, 214, 220, 220, 246, 246, 262, 262, 270, 270, 303, 303, 313, 313, 319, 319, 343, 343, 373, 373, 403, 403, 409, 409, 439, 439, 450, 450, 478, 478, 487, 487, 553, 553, 600, 600, 658, 658, 793, 793, 813, 813], "Z": [40, 40, 58, 58, 101, 101, 109, 109, 157, 157, 170, 170, 177, 177, 195, 195, 227, 227, 268, 268, 274, 274, 281, 281, 292, 292, 296, 296, 395, 395, 408, 408, 415, 415, 418, 418, 448, 448, 480, 480, 499, 499, 562, 562, 592, 592, 604, 604, 643, 643, 701, 701, 856, 856], "X": [43, 43, 118, 118, 132, 132, 136, 136, 162, 162, 163, 163, 199, 199, 219, 219, 240, 240, 258, 258, 270, 270, 277, 277, 294, 294, 299, 299, 354, 354, 374, 374, 389, 389, 410, 410, 446, 446, 477, 477, 501, 501, 530, 530, 577, 577, 634, 634, 653, 653, 781, 781, 828, 828], "R": [45, 45, 113, 113, 127, 127, 149, 149, 156, 156, 175, 175, 199, 199, 217, 217, 234, 234, 244, 244, 253, 253, 271, 271, 303, 303, 319, 319, 362, 362, 368, 368, 382, 382, 421, 421, 439, 439, 488, 488, 497, 497, 532, 532, 567, 567, 641, 641, 648, 648, 785, 785, 823, 823]}, "dispersion_cm-1": {"(ζ, 0, 0)": {"ζ = 0": [0, 0, 0, 50, 61, 118, 136, 137, 138, 162, 172, 195, 195, 197, 204, 217, 222, 237, 245, 251, 263, 269, 275, 290, 296, 299, 306, 312, 351, 390, 391, 402, 410, 412, 412, 424, 432, 445, 445, 481, 504, 516, 551, 561, 593, 593, 596, 617, 644, 666, 694, 766, 840, 862], "ζ = 1/4*": [43, 65, 84, 85, 105, 108, 133, 135, 158, 170, 170, 183, 186, 197, 209, 218, 238, 239, 255, 255, 266, 271, 272, 282, 291, 295, 298, 306, 362, 366, 375, 389, 393, 412, 412, 419, 441, 444, 460, 480, 497, 509, 525, 551, 579, 589, 612, 627, 655, 664, 733, 782, 830, 851], "ζ = 1/2": [43, 43, 118, 118, 132, 132, 136, 136, 162, 162, 163, 163, 199, 199, 219, 219, 240, 240, 258, 258, 270, 270, 277, 277, 294, 294, 299, 299, 354, 354, 374, 374, 389, 389, 410, 410, 446, 446, 477, 477, 501, 501, 530, 530, 577, 577, 634, 634, 653, 653, 781, 781, 828, 828]}, "(ζ, ζ, 0)": {"ζ = 0": [0, 0, 0, 50, 61, 118, 136, 137, 138, 162, 172, 195, 195, 197, 204, 217, 222, 237, 245, 251, 263, 269, 275, 290, 296, 299, 306, 312, 351, 390, 391, 402, 410, 412, 412, 424, 432, 445, 445, 481, 504, 516, 551, 561, 593, 593, 596, 617, 644, 666, 694, 766, 840, 862], "ζ = 1/4*": [55, 57, 70, 77, 119, 126, 130, 137, 158, 167, 175, 176, 197, 216, 222, 230, 231, 235, 252, 255, 264, 269, 285, 285, 291, 292, 313, 313, 356, 359, 363, 371, 405, 406, 418, 421, 430, 444, 464, 469, 497, 499, 504, 558, 566, 578, 596, 609, 645, 666, 754, 801, 823, 846], "ζ = 1/2": [32, 32, 65, 65, 95, 95, 124, 124, 156, 156, 203, 203, 214, 214, 220, 220, 246, 246, 262, 262, 270, 270, 303, 303, 313, 313, 319, 319, 343, 343, 373, 373, 403, 403, 409, 409, 439, 439, 450, 450, 478, 478, 487, 487, 553, 553, 600, 600, 658, 658, 793, 793, 813, 813]}, "(0, 0, ζ)": {"ζ = 0": [0, 0, 0, 50, 50, 118, 136, 137, 137, 162, 162, 195, 195, 195, 197, 210, 222, 222, 237, 251, 266, 269, 269, 290, 290, 299, 299, 312, 390, 390, 402, 410, 412, 412, 424, 424, 445, 445, 478, 481, 504, 504, 561, 561, 593, 593, 596, 608, 638, 644, 694, 694, 848, 862], "ζ = 1/4*": [28, 28, 51, 51, 60, 121, 121, 123, 141, 165, 165, 179, 182, 197, 197, 198, 224, 224, 254, 259, 268, 272, 272, 291, 291, 297, 297, 303, 392, 392, 407, 411, 411, 413, 421, 422, 446, 446, 479, 480, 502, 502, 561, 561, 593, 593, 598, 608, 640, 644, 697, 698, 850, 860], "ζ = 1/2": [40, 40, 58, 58, 101, 101, 109, 109, 157, 157, 170, 170, 177, 177, 195, 195, 227, 227, 268, 268, 274, 274, 281, 281, 292, 292, 296, 296, 395, 395, 408, 408, 415, 415, 418, 418, 448, 448, 480, 480, 499, 499, 562, 562, 592, 592, 604, 604, 643, 643, 701, 701, 856, 856]}}, "density_of_states": {"bin_width_cm-1": 50, "percent_of_modes": [1, 6, 8, 10, 9, 13, 5, 9, 9, 6, 4, 5, 4, 3, 1, 3, 4, 0]}, "mean_frequency_cm-1": 360, "mean_frequency_by_element_cm-1": {"Fe": 201, "Ta": 154, "Mo": 247, "O": 440}, "debye_temperature_of_the_mean_frequency_K": 691, "widest_gap_cm-1": 27, "branch_groups": [{"branches": 50, "range_cm-1": [0, 667], "kinetic_energy_percent": {"O": 64, "Fe": 12, "Ta": 12, "Mo": 12}}, {"branches": 4, "range_cm-1": [694, 862], "kinetic_energy_percent": {"O": 97}}], "zero_point_energy_meV_per_atom": 67.0, "vibrational_free_energy_meV_per_atom": {"50 K": 67, "100 K": 65, "200 K": 56, "298 K": 40, "600 K": -46, "1000 K": -215}, "vibrational_entropy_J_per_K_mol_atoms": {"50 K": 1.3, "100 K": 4.7, "200 K": 12.5, "298 K": 19.4, "600 K": 34.3, "1000 K": 46.4}, "isochoric_heat_capacity_J_per_K_mol_atoms": {"50 K": 2.7, "100 K": 7.6, "200 K": 15.1, "298 K": 19.0, "600 K": 23.1, "1000 K": 24.2}, "isochoric_specific_heat_at_298_K_J_per_g_K": 0.4, "mean_on_site_force_constant_N_per_m": {"Fe": 151, "Ta": 413, "Mo": 462, "O": 215}, "rms_displacement_along_one_axis_at_298_K_Å": {"Fe": 0.074, "Ta": 0.074, "Mo": 0.068, "O": 0.078}, "rms_displacement_along_one_axis_at_0_K_Å": {"Fe": 0.042, "Ta": 0.031, "Mo": 0.033, "O": 0.055}, "rms_displacement_by_axis_at_298_K_Å": {"Fe": {"c": 0.071, "perpendicular to c": 0.075}, "Ta": {"c": 0.08, "perpendicular to c": 0.071}, "Mo": {"c": 0.068, "perpendicular to c": 0.068}, "O": {"c": 0.074, "perpendicular to c": 0.079}}}, "structure": {"cell": {"a": 4.676, "c": 9.383}, "sites": [["Fe", "2a", 0, 0, 0], ["Ta", "2a", 0, 0, 0.3367], ["Mo", "2a", 0, 0, 0.6649], ["O", "4c", 0.1923, 0.1923, 0.4973], ["O", "4c", 0.2058, 0.2058, 0.8214], ["O", "4c", 0.2139, 0.2139, 0.1789]], "relaxed_in": "r²SCAN+U (U = 2.5 eV on Fe and 2.7 eV on Mo)", "starting_structure": "a calculated one from the Alexandria database"}, "ground_state": {"method": "r²SCAN+U", "program": "dft", "energy_above_hull_meV_per_atom": 51, "magnetic_order": "antiferromagnetic"}, "notes_on_the_results": {"notes": ["The optical frequencies at Γ are without the shift of the longitudinal modes, which takes none above the highest.", "The zone's boundary is listed only where a wave doubles the cell. The softest mode there has 68% of its kinetic energy on Ta and 20% on Mo, and moves the atoms mostly perpendicular to c. Ta moves furthest.", "The forces are those of its calculated antiferromagnetic order at 0 K."]}, "run_times": {"this_property": ["r²SCAN+U single point, 28 runs (36 atoms, 256 k-points, spin-polarised): 55 s to 15 min each on 16 vCPUs, summing to 3.4 h.", "r²SCAN+U single point, 46 runs (72 atoms, 128 k-points, spin-polarised): 9.4 to 23 min each on 32 vCPUs (Intel Xeon), summing to 10 h.", "PBEsol+U single point, 2 runs (36 atoms, 32 k-points, spin-polarised): 34 to 53 s each on 4 vCPUs (Intel Xeon).", "PBEsol+U single point (36 atoms, 100 k-points, spin-polarised): 26 s on 16 vCPUs (Intel Xeon).", "PBEsol+U search for the lowest filling of the orbitals (36 atoms, 9 k-points, spin-polarised, light settings): 2.9 min on 4 vCPUs (Intel Xeon).", "PBEsol+U relaxation (36 atoms, 32 k-points, spin-polarised, 7 steps): 38 s on 16 vCPUs (Intel Xeon).", "PBEsol+U single point with band energies, 3 runs (36 atoms, 100 k-points, spin-polarised): from 17 s (bands at 14 k-points) to 63 s (bands at 40 k-points) on 16 vCPUs, summing to 2.2 min.", "PBEsol+U DFPT permittivity and Born charges with their ground state (36 atoms, 75 k-points, 144-point k-mesh for the field's response in a reduced basis, spin-polarised): 21 min on 32 vCPUs (Intel Xeon).", "phonopy, phonon spectrum and thermal properties from given force constants (18 atoms): 3 s on 4 vCPUs (AMD EPYC).", "phonopy, phonon density of states from given force constants (18 atoms): 2 s on 4 vCPUs (AMD EPYC).", "phonopy, phonon dispersion from given force constants (18 atoms): 1 s on 4 vCPUs (AMD EPYC).", "Together these used 394 vCPU-hours."]}}